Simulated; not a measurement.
{"material": "amorphous SiO₂/largely crystalline HfO₂ with an oxide layer of 75% Ba and 25% Ag", "family": "dipole layers between amorphous silica and largely crystalline hafnia", "design": {"dopant": "Ba", "codopant": "Ag", "share": 25}, "added_cations_1e14_per_cm2": {"Ag": 1.81, "Ba": 5.44}, "method": "Learned potentials made this structure. NEP89 quenched the two films, and PET-MAD relaxed them, and then, with every mass set to 25 u, melted the middle of the stack at 5000 K, held it at 3200 K for 4.5 ps, cooled it to 1400 K in 9 ps and then to 100 K, and relaxed it. r²SCAN at 500 eV (PAW, Γ point, dipole correction) then relaxed it for up to 12 steps, towards 0.12 eV/Å. Atoms tagged 0 stayed where the potentials put them, and those tagged 2 moved as one body. The undoped stacks' and crystalline oxides' values were calculated beforehand in the DFT code, with the same PAW files. A threshold shift is the vacuum step of a blank, which is the same stack with a layer of HfO₂, less this stack's.", "check_against_measurements": "This method missed its check: for six elements, differences between mean shifts were 0.32 V off, where 0.25 was allowed and predicting no change gives 0.44. That supports a large change's direction, and not its size. The other quantities are unchecked. No measured shift was compared for Ag. No measured shift was compared for Ba.", "limits": "There is no silicon channel, gate metal or fixed charge, and the layer was put at the interface by hand. The potentials have no explicit long-range electrostatics. PET-MAD's energies favour large dipoles more than r²SCAN's do, so it probably exaggerates differences between layers. The slab's free faces can set its gap. The melt's height is fixed by an assumed volume for each oxide, which the added thickness mostly repeats.", "note": "This is one small glass. Its step scatters from glass to glass by 0.6 to 1.2 V, depending on the layer, so only the mean of many is a prediction. A state's shares are as the DFT code divides it among the atoms, and another division would give other shares.", "zero_of_the_shifts": "The blank only adds HfO₂ to HfO₂, which should shift nothing, yet its vacuum step lies 0.26 ± 0.05 V from that of the stack with no layer, for an unknown cause. So the zero of these shifts is unsure by about that much, and those from the blank were mostly more negative than the measured ones.", "threshold_shift_of_all_cells_V": {"mean": -1.365, "standard_error": 0.095, "cells": 126, "mean_from_the_stack_with_no_layer": -1.102}, "r2SCAN": {"vacuum_step_hafnia_less_silica_eV": -0.84, "slab_gap_eV": 3.145, "highest_filled_state_shares": {"Si": 0.02, "O": 0.32, "Hf": 0.0, "Ba": 0.01, "Ag": 0.65}, "lowest_empty_state_shares": {"Si": 0.03, "O": 0.46, "Hf": 0.04, "Ba": 0.22, "Ag": 0.25}, "threshold_shift_V": -1.252, "largest_force_left_eV_per_angstrom": 0.548, "dopants": {"Ag": {"effective_coordination_number": 2.24, "oxygen_bond_angstrom": 2.145, "share_of_its_oxygens_on_Si": 0.6, "share_of_its_oxygens_on_Hf": 0.4}, "Ba": {"effective_coordination_number": 5.32, "oxygen_bond_angstrom": 2.697, "share_of_its_oxygens_on_Si": 0.63, "share_of_its_oxygens_on_Hf": 0.53}}, "Si_O_Si_bridges": 42, "oxygens_on_one_Si": 12, "O_O_bonds": 0}, "structure_from_the_learned_potentials": {"cell_angstrom": [10.5, 10.5, 30.0], "elements": "Si O Si Si Si O O O O Si O O Si O O O O O Si O O Si O O Si Si O Si O Si O O O O Si O O Si O Si O O O Si Si O Si Si Si O Si O O O Si O O O O O O O O Si O O O O O Si O O O Hf Hf Hf Hf Hf Hf O Hf O Hf O O O O O Hf Hf O O O O Hf O O O Hf O O O O O Hf O O O O Hf Hf Hf Hf O O O O O O O O Hf O Hf O O O Hf O O O O Hf O O O O Hf O Hf O O Hf O Ba Ba Ba Ba Ba O O O Ag O O Ba Ag O O", "tags": "111101100011101111100011001001100010010001111001001111000110010000110111121221211111212122211222211112121211212212112211112112211122112222221222111111111111111", "positions_angstrom": [[5.603, 8.938, 11.148], [6.841, 9.939, 11.615], [3.549, 8.019, 16.308], [2.288, 7.253, 9.722], [8.864, 7.868, 6.615], [10.476, 1.899, 12.145], [1.603, 5.955, 10.408], [5.533, 2.681, 6.952], [7.373, 4.471, 6.312], [2.384, 2.802, 9.168], [5.833, 1.001, 14.272], [9.224, 3.842, 10.612], [4.919, 4.519, 12.001], [10.433, 10.126, 8.843], [4.506, 9.958, 10.523], [8.63, 0.94, 10.11], [8.975, 8.052, 10.773], [3.337, 1.767, 9.995], [7.92, 7.524, 9.71], [9.747, 3.645, 5.664], [7.304, 3.575, 8.756], [9.928, 2.061, 6.044], [3.608, 9.66, 16.087], [4.898, 7.687, 17.235], [4.35, 5.27, 9.072], [6.373, 3.944, 7.463], [2.391, 8.39, 10.866], [0.784, 9.171, 7.831], [3.167, 4.187, 8.953], [1.938, 5.44, 11.929], [0.629, 4.513, 12.249], [6.188, 0.344, 5.934], [8.029, 0.079, 7.779], [1.421, 7.861, 8.517], [0.113, 3.211, 11.319], [2.064, 2.247, 7.705], [4.922, 0.519, 8.286], [6.38, 2.26, 13.462], [10.311, 8.581, 6.694], [8.949, 4.845, 6.445], [3.718, 6.763, 9.152], [2.165, 6.783, 12.807], [7.166, 6.644, 18.942], [8.522, 4.503, 9.306], [4.667, 0.881, 9.812], [1.906, 10.106, 7.148], [2.13, 1.106, 6.571], [7.286, 0.934, 11.088], [5.07, 1.144, 6.786], [5.334, 5.141, 7.804], [3.364, 0.567, 16.915], [4.638, 8.16, 12.237], [6.035, 1.582, 10.3], [7.889, 5.876, 9.866], [7.746, 10.481, 6.173], [3.649, 1.097, 5.988], [9.071, 6.394, 5.94], [5.173, 4.829, 10.406], [5.821, 5.514, 12.853], [9.815, 1.931, 7.673], [0.899, 1.515, 5.573], [7.086, 3.347, 14.426], [9.45, 4.824, 8.002], [9.256, 0.728, 8.612], [8.181, 7.773, 8.1], [7.981, 8.925, 5.734], [5.231, 2.998, 12.54], [7.581, 1.814, 12.395], [8.751, 1.072, 5.456], [2.976, 8.184, 12.449], [6.364, 7.938, 10.116], [1.05, 3.025, 10.002], [3.5, 5.97, 19.082], [7.04, 9.188, 24.115], [1.976, 7.514, 19.194], [8.79, 6.603, 23.016], [5.288, 1.352, 23.013], [5.448, 2.817, 18.217], [5.288, 6.601, 23.017], [9.931, 3.557, 17.4], [8.866, 2.462, 18.694], [2.195, 7.731, 17.192], [8.501, 3.384, 15.906], [10.28, 1.062, 18.724], [1.787, 10.482, 24.484], [3.705, 2.541, 19.464], [0.043, 5.195, 22.536], [8.87, 8.515, 17.29], [0.039, 9.19, 24.116], [1.788, 6.602, 23.02], [0.035, 10.444, 22.531], [1.713, 0.933, 20.908], [1.652, 3.978, 20.064], [3.537, 10.439, 22.529], [0.039, 3.938, 24.117], [7.04, 2.465, 22.726], [1.786, 2.788, 24.541], [2.622, 0.165, 18.312], [7.144, 5.264, 20.414], [7.127, 1.379, 18.791], [8.874, 6.448, 20.913], [8.79, 8.039, 24.543], [0.468, 8.852, 19.393], [5.288, 10.48, 24.486], [7.065, 0.123, 20.376], [0.04, 7.72, 22.725], [8.988, 5.169, 15.027], [8.67, 9.276, 20.329], [8.787, 10.481, 24.49], [5.181, 7.587, 19.218], [8.79, 1.352, 23.015], [3.539, 9.188, 24.114], [10.408, 0.017, 20.389], [1.788, 8.042, 24.544], [5.282, 0.952, 20.906], [5.407, 6.414, 20.92], [7.041, 10.438, 22.53], [3.538, 7.714, 22.728], [1.645, 6.479, 20.95], [0.088, 6.338, 18.831], [4.844, 1.078, 17.342], [3.45, 0.487, 20.107], [0.038, 2.472, 22.722], [0.088, 5.109, 20.436], [8.818, 3.996, 20.053], [7.04, 7.715, 22.726], [8.786, 5.23, 24.487], [9.024, 7.727, 19.106], [3.526, 8.715, 19.835], [6.195, 9.256, 19.253], [5.289, 2.788, 24.54], [3.535, 5.187, 22.534], [3.583, 4.488, 20.397], [4.519, 3.946, 17.009], [7.036, 5.189, 22.532], [3.538, 2.465, 22.726], [5.287, 5.229, 24.49], [3.537, 3.936, 24.117], [8.79, 2.789, 24.543], [1.786, 1.354, 23.012], [3.725, 7.203, 14.979], [5.289, 8.039, 24.54], [7.039, 3.936, 24.115], [1.788, 5.231, 24.496], [0.333, 10.299, 16.564], [6.757, 10.162, 16.404], [5.6, 5.591, 15.461], [1.971, 3.853, 17.192], [8.368, 5.707, 12.597], [8.799, 1.285, 20.875], [8.753, 1.426, 16.212], [2.314, 9.415, 13.219], [9.05, 6.811, 16.167], [7.289, 3.584, 17.476], [5.654, 4.007, 19.942], [0.134, 9.946, 11.76], [3.933, 0.229, 13.744], [2.38, 1.529, 16.114], [3.272, 4.566, 12.11]]}, "structure_after_r2SCAN": {"cell_angstrom": [10.5, 10.5, 30.0], "elements": "Si O Si Si Si O O O O Si O O Si O O O O O Si O O Si O O Si Si O Si O Si O O O O Si O O Si O Si O O O Si Si O Si Si Si O Si O O O Si O O O O O O O O Si O O O O O Si O O O Hf Hf Hf Hf Hf Hf O Hf O Hf O O O O O Hf Hf O O O O Hf O O O Hf O O O O O Hf O O O O Hf Hf Hf Hf O O O O O O O O Hf O Hf O O O Hf O O O O Hf O O O O Hf O Hf O O Hf O Ba Ba Ba Ba Ba O O O Ag O O Ba Ag O O", "tags": "111101100011101111100011001001100010010001111001001111000110010000110111121221211111212122211222211112121211212212112211112112211122112222221222111111111111111", "positions_angstrom": [[5.655, 8.994, 11.159], [6.87, 10.003, 11.644], [3.427, 9.026, 16.549], [2.307, 7.287, 9.722], [8.864, 7.868, 6.615], [10.524, 2.009, 12.225], [1.618, 6.035, 10.472], [5.533, 2.681, 6.952], [7.373, 4.471, 6.312], [2.384, 2.802, 9.168], [5.949, 1.363, 14.391], [9.255, 3.889, 10.616], [4.919, 4.66, 12.034], [10.433, 10.126, 8.843], [4.551, 9.974, 10.504], [8.645, 0.972, 10.106], [9.01, 8.068, 10.758], [3.341, 1.764, 9.99], [7.945, 7.534, 9.71], [9.747, 3.645, 5.664], [7.304, 3.575, 8.756], [9.928, 2.061, 6.044], [3.488, 10.666, 16.244], [4.77, 8.732, 17.484], [4.35, 5.27, 9.072], [6.373, 3.944, 7.463], [2.444, 8.453, 10.829], [0.784, 9.171, 7.831], [3.167, 4.187, 8.953], [1.969, 5.55, 11.993], [0.645, 4.621, 12.286], [6.188, 0.344, 5.934], [8.029, 0.079, 7.779], [1.421, 7.861, 8.517], [0.143, 3.298, 11.356], [2.064, 2.247, 7.705], [4.922, 0.519, 8.286], [6.568, 2.509, 13.469], [10.311, 8.581, 6.694], [8.949, 4.845, 6.445], [3.718, 6.763, 9.152], [2.285, 6.914, 12.86], [7.006, 7.749, 19.233], [8.524, 4.514, 9.312], [4.686, 0.904, 9.808], [1.906, 10.106, 7.148], [2.13, 1.106, 6.571], [7.306, 0.996, 11.098], [5.07, 1.144, 6.786], [5.334, 5.141, 7.804], [3.248, 1.592, 17.048], [4.688, 8.266, 12.278], [6.041, 1.614, 10.31], [7.883, 5.89, 9.86], [7.746, 10.481, 6.173], [3.649, 1.097, 5.988], [9.071, 6.394, 5.94], [5.168, 4.906, 10.427], [5.701, 5.74, 12.897], [9.815, 1.931, 7.673], [0.899, 1.515, 5.573], [7.425, 3.642, 14.261], [9.45, 4.824, 8.002], [9.256, 0.728, 8.612], [8.181, 7.773, 8.1], [7.981, 8.925, 5.734], [5.398, 3.187, 12.536], [7.648, 1.879, 12.378], [8.751, 1.072, 5.456], [3.023, 8.35, 12.408], [6.403, 7.974, 10.143], [1.077, 3.049, 10.039], [3.346, 7.058, 19.351], [6.887, 10.235, 24.368], [1.809, 8.561, 19.446], [8.637, 7.651, 23.27], [5.135, 2.399, 23.267], [5.249, 3.888, 18.359], [5.135, 7.649, 23.271], [9.709, 4.614, 17.407], [8.7, 3.452, 18.763], [2.068, 8.805, 17.433], [8.271, 4.282, 16.009], [10.222, 2.217, 19.012], [1.634, 11.53, 24.738], [3.576, 3.593, 19.668], [-0.11, 6.242, 22.79], [8.75, 9.409, 17.484], [-0.114, 10.238, 24.369], [1.635, 7.649, 23.274], [-0.117, 11.492, 22.785], [1.582, 1.951, 21.146], [1.543, 5.063, 20.341], [3.384, 11.487, 22.783], [-0.114, 4.986, 24.371], [6.887, 3.512, 22.979], [1.634, 3.836, 24.795], [2.62, 1.208, 18.506], [7.012, 6.312, 20.651], [6.924, 2.487, 19.074], [8.739, 7.494, 21.159], [8.637, 9.087, 24.796], [0.317, 9.946, 19.596], [5.135, 11.528, 24.74], [6.893, 1.21, 20.634], [-0.113, 8.768, 22.979], [8.401, 6.081, 15.087], [8.498, 10.369, 20.461], [8.634, 11.528, 24.744], [5.007, 8.633, 19.476], [8.637, 2.4, 23.269], [3.386, 10.235, 24.368], [10.251, 1.097, 20.644], [1.636, 9.089, 24.798], [5.114, 2.031, 21.18], [5.233, 7.429, 21.171], [6.888, 11.485, 22.784], [3.385, 8.762, 22.982], [1.454, 7.568, 21.208], [-0.033, 7.373, 19.079], [4.717, 2.206, 17.337], [3.32, 1.494, 20.353], [-0.114, 3.52, 22.976], [-0.057, 6.148, 20.693], [8.668, 5.082, 20.133], [6.887, 8.762, 22.98], [8.633, 6.278, 24.741], [8.902, 8.757, 19.339], [3.339, 9.756, 20.114], [5.929, 10.366, 19.54], [5.136, 3.836, 24.793], [3.382, 6.235, 22.788], [3.493, 5.562, 20.642], [4.274, 5.056, 17.216], [6.884, 6.236, 22.785], [3.385, 3.513, 22.98], [5.134, 6.277, 24.743], [3.385, 4.984, 24.371], [8.638, 3.836, 24.797], [1.633, 2.401, 23.265], [3.588, 8.196, 15.22], [5.136, 9.087, 24.794], [6.886, 4.984, 24.369], [1.636, 6.279, 24.75], [0.202, 11.257, 16.9], [6.606, 11.029, 16.772], [5.332, 6.448, 15.416], [1.774, 4.708, 17.588], [8.261, 5.812, 12.617], [8.646, 2.324, 21.144], [8.529, 2.384, 16.765], [2.421, 9.668, 13.054], [8.684, 7.714, 16.292], [7.014, 4.568, 17.47], [5.527, 5.105, 20.076], [0.185, 10.075, 11.727], [4.101, 0.406, 13.758], [2.167, 2.486, 16.306], [3.274, 4.627, 12.153]]}, "run_times": ["melt and quench of 2 cells with the learned potential PET-MAD, 64 runs (159 atoms): 2,078 to 5,082 s each on 4 vCPUs (AMD EPYC, Intel Xeon).", "r²SCAN relaxation, 126 runs (159 atoms): 127 to 819 s each on 16 vCPUs (AMD EPYC, Intel Xeon).", "HSE06 single point, 4 runs (159 atoms): 568 to 1,014 s each on 16 vCPUs (AMD EPYC, Intel Xeon)."]}